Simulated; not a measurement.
{"formula": "Li2ZrGeS4", "space_group": "P2/m", "property": "spin–orbit splittings at the band edges", "method": {"name": "r²SCAN with spin–orbit coupling", "program": "dft", "known_error": "In our tests on 11 semiconductors with no atom heavier than tellurium, r²SCAN's split-off energies were typically 5% under the measured ones (in Carrier and Wei, arXiv:cond-mat/0403409), while its gaps are usually too narrow, and its spin splittings have had only one test against measurement (Sakano et al., arXiv:1205.3005)."}, "notes": ["The bands, and so the gap, were made self-consistent with spin–orbit coupling, with no atom moved.", "The crystal has an inversion, which with time reversal keeps every level twofold, so no band's spins are split.", "Coordinates of k are in the reciprocal axes of the conventional cell."], "caution": "The crystal's structure or ground state is in some doubt; see the notes after the results.", "structure": {"cell": {"a": 6.373, "b": 3.736, "c": 6.581, "beta": 109.19}, "sites": [["Li", "1a", 0, 0, 0], ["Li", "1f", 0, 0.5, 0.5], ["Zr", "1e", 0.5, 0.5, 0], ["Ge", "1g", 0.5, 0, 0.5], ["S", "2m", 0.2606, 0, 0.7589], ["S", "2n", 0.2591, 0.5, 0.2415]], "relaxed_in": "r²SCAN", "starting_structure": "a calculated one from the Alexandria database"}, "values": {"r²SCAN_gap_without_the_coupling_eV": 0.11, "r²SCAN_gap_with_the_coupling_eV": 0.11, "valence_top_at": "zone-boundary point k = (0, 0.5, 0)", "conduction_bottom_at": "Γ", "valence_spin_splitting_meV": 0, "valence_spin_splitting_coefficient_α_eV_Å": 0, "conduction_spin_splitting_meV": 0, "conduction_spin_splitting_coefficient_α_eV_Å": 0}, "ground_state": {"method": "r²SCAN", "program": "dft", "energy_above_hull_meV_per_atom": 60, "magnetic_order": "none"}, "notes_on_the_results": {"notes": ["Without the coupling, neither edge is a threefold level that lies clear of the other bands, so no split-off energy is given.", "The remaining notes are on the crystal's structure and ground state.", "In r²SCAN, a gap as narrow as this crystal's is often half the real one, or less."]}, "run_times": {"this_property": ["r²SCAN+SOC single point with band energies (8 atoms, 96 k-points, with a search for the band edges over many further k-points): 19 s on 16 vCPUs (Intel Xeon)."]}}